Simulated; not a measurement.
{"subject": "A step of wet etching: the Zn–O bond of Zn(OH)(H₂O)₂–OZn(OH)(H₂O)₂, attacked in water by HF₂⁻ with NH₄⁺, with 3 further water molecules", "context": "The cluster is a free molecule that stands for one site of an oxide of In, Ga, Zn or Sn, such as IGZO or ITO, with no lattice to hold it. A metal starts with at most four neighbours here, fewer than it has in many solids, and so may react far more easily than its film. Its levels include its uptake of water, which is taken to be fast, so they aren't like for like with a nonmetal's. It can take up only the case's own few waters, which it shares with any second metal, so it may still have too few. The etchant is met in buffered HF. Clusters and etchants are crossed systematically, so this needn't be a workable etch, and one step's rate isn't a film's etch rate.", "cluster_smiles": "[OH][Zn](<-[OH2])(<-[OH2])[O:2][Zn:1]([OH])(<-[OH2])<-[OH2]", "etchant_smiles": "[F-:3].F.[NH4+]", "numbered_atoms": "1 is the centre, 2 leaves it, and 3 or an atom like it attacks. Protons on N, O, S and halogens are free to move, so the names are of the starting forms.", "total_charge": 0, "method": {"search": "A learned potential (OrbMol-v2), with a correction for the solvent that we fitted to DFT, searched at random for the complexes, intermediates and saddles, with protons passing directly or by way of the other molecules. It kept only paths on which the named etchant breaks the named bond, though a water may bind the centre too, and which leave the cluster's other bonds whole. So an attack by another of the molecules, on another bond or on a capping group may be faster. It also left out structures with a further bridge to a metal, which can be much lower. Most of that search ran on a quicker network that we taught to copy the potential, which then refined the lowest. A second search tried more of the waters on each metal, and other ways of sharing them and their protons, at the minima and saddles of the likelier paths, and a third did so again at those that then seemed to decide the barrier. DFT converged those that seemed clearly lower, and ωB97M-V chose among them. B3LYP-D4 binds each of a metal's ligands about 10 kJ/mol more weakly than ωB97M-V. That, and its liking for H₃O⁺, were then allowed for in choosing those forms, the paths and the side wells. All structures are closed shells, so no path by way of radicals, or of the solid's own electrons and holes, was searched.", "structures_and_vibrations": "B3LYP-D4 in PySCF, in a C-PCM continuum of water with SMD's radii (but at least 2 Å for metals), then converged the lowest candidates, followed each saddle downhill to both its ends by relaxations in short steps, and gave the vibrations, by differences of its forces. Its basis is def2-SVP on H to F, and def2-TZVP on heavier atoms without the main groups' f functions, with diffuse functions on N, chalcogens and halogens. Every structure, vibration and energy here is from DFT or beyond. ", "energies": "Final energies are single points by PySCF, in the def2-TZVPD basis with density fitting, in SMD's continuum of water at 25 °C, with SMD18's radii for Br and I and at least 2 Å for each metal. Elements past Kr have def2's scalar-relativistic core potentials, and there is no other relativity, no spin–orbit coupling and no counterpoise correction. The second continuum is C-PCM, with 1.2 times the van der Waals radii (1.32 Å for H, and at least 2.4 Å for metals) and no surface tensions. The values in a vacuum are on the same structures. There most ions with two or more negative charges don't bind their last electrons, which only the basis holds in. CCSD(T) is a composite estimate of its basis limit in a vacuum, with ωB97M-V's solvation energy added: Hartree–Fock in quadruple zeta, MP2's correlation extrapolated from triple and quadruple zeta (both by PySCF), and Psi4's DLPNO-CCSD(T) less its local MP2 in triple zeta, with its normal cut-offs, but for a tight one on pairs and looser ones on triples. The bases are jun-cc-pV(n+d)Z for H, B to F and Al to Cl, cc-pwCVnZ for the d block, and aug-cc-pwCVnZ less its highest diffuse shell for the heavier p block, with core potentials from Cu on. The d block's outer cores and the heavier p block's d shells are correlated, and other cores are frozen. On 14 small reactions of ours, the local approximation was 0.014 eV (0.6% of their mean size) from canonical CCSD(T) on average, and at most 0.04 eV (3%), and bound every complex a little too weakly.", "charges_and_bond_orders": "Charges, Wiberg's bond orders (both in intrinsic atomic orbitals) and frontier levels are ωB97M-V's in SMD. Atoms are numbered by their lines in that point's own structure, and angles are in degrees.", "free_energies": "A free energy adds to each method's energy the zero-point and thermal terms of a rigid rotor and harmonic oscillator, with Grimme's free-rotor entropy for soft modes, at 1 mol/L. Each state is the lowest arrangement that was found for it, with no symmetry number or entropy of conformers, so values are for one bond. Changes of conformer and of hydrogen bonds, the moves of protons away from an intermediate's centre or within the reactants' and products' complexes, and a metal's uptake of water are all taken to be fast.", "barriers_and_rates": "The barrier is the largest rise in free energy along the path, from the separate reactants, their complex, or any intermediate that is reached before that rise's top. B3LYP-D4, with estimated thermal terms, judges which minima off the path are so reached. But where such a minimum seemed deep enough to raise the barrier, and its way in lay within about 30 kJ/mol of that top, ωB97M-V at 25 °C settles it for all methods. Every method's barrier is along the path that is lowest by ωB97M-V, which needn't be its own lowest. Rates are Eyring's, with no tunnelling or recrossing. The continuum is that of pure water at 25 °C at every temperature, which is a rough stand-in for a hot or concentrated bath, and its own entropy is counted in the energy. Bringing molecules together costs a gas's entropy here, so a barrier from the separate reactants probably grows too fast with temperature, by roughly 15 kJ/mol in 100 K, and these rates give no reliable activation energy."}, "known_errors": "These calculations missed their check against measurements, in every method. On 31 measured rates of molecules in water, ωB97M-V's barriers are 13 kJ/mol (17%) off on average, which is over a hundredfold in rate. It orders 49 of 53 clearly different pairs of molecules' rates rightly, but its differences are about as far off as the measured ones are large. Against 19 etch rates of Si, Ge and their compounds, each taken as one site's barrier, it's 27 kJ/mol (30%) off, and orders only 16 of 21 clear pairs rightly, so it doesn't predict selectivities. Its 22 activation energies are 30 kJ/mol (51%) too low on average. No molecule tested an oxidation, fluoride's attack on Si, or any bond of Si or Ge but Si–O, and nothing tested HfO₂, ZrO₂, a low-k film or any III–V compound but AlN. For metals, ωB97M-V's barriers are 15 kJ/mol (29%) too low on average for eight exchanges on dissolved Al and Ga. Against nine etch rates of metals' oxides they are 44 (54%) too low, and order only 8 of 14 clear pairs rightly. In our own tests, three new searches in place of the one, with an earlier and less thorough way of following them up, moved 102 barriers by 4 kJ/mol (6%) on average, 13 of them by over 10, and by at most 26. Converging and vibrating the structures again in a triple-zeta basis on every atom moved 21 smaller cases' barriers by 1.2 kJ/mol (1.4%) on average, and by at most 4. The forces leave out the grid's response. Adding it, on a finer grid, moved 34 structures' free energies by 0.3 kJ/mol on average (0.4% of a typical barrier), and by at most 3.", "separate_reactants": {"about": "The zero of every level is the cluster alone at 1 mol/L, and the etchant together with its waters at 1 mol/L, each in the continuum. That leaves out the coming together of HF₂⁻ and NH₄⁺ from a dilute bath, whose free energy is +11 kJ/mol by ωB97M-V at 1 mol/L, from three waters round each. The cluster's form has OH(Zn) and OH(Zn)(Zn) in place of the named form's O(Zn)(Zn) and OH₂(Zn), since none was found that is clearly lower by ωB97M-V. Its metal has taken up no more water there, so the other levels include any that it then binds.", "cluster": {"centre": "Zn6", "centre's_charge": 1.54, "centre's_neighbours": [{"atoms": "Zn6–O5", "group": "OH(Zn), which leaves", "length_ang": 2.0, "bond_order": 0.16, "charge": -1.17, "hydrogen_bonds_accepted": 0}, {"atoms": "Zn6–O7", "group": "OH", "length_ang": 1.952, "bond_order": 0.21, "charge": -1.08, "hydrogen_bonds_accepted": 1, "angle_from_the_leaving_atom": 105}, {"atoms": "Zn6–O8", "group": "OH₂", "length_ang": 2.078, "bond_order": 0.12, "charge": -0.81, "hydrogen_bonds_accepted": 0, "angle_from_the_leaving_atom": 111}, {"atoms": "Zn6–O9", "group": "OH", "length_ang": 1.949, "bond_order": 0.21, "charge": -1.08, "hydrogen_bonds_accepted": 1, "angle_from_the_leaving_atom": 101}], "highest_filled_eV": -10.229, "lowest_empty_eV": 0.43, "imaginary_modes_counted_as_real_per_cm": ["68i"]}, "etchant_with_its_waters": {"molecules": "HF₂⁻ + NH₄⁺ + 3 H₂O", "highest_filled_eV": -11.541}}, "mechanism": "binding first: the metal takes a new group, beside its waters or in place of one, and the bond breaks afterwards", "lowest_path_found": [{"point": "the reactants' complex", "molecules": "Zn₂H₁₅O₉⁺ + 2 F⁻ + NH₄⁺ + H₂O", "free_energy_at_25_C_kJ_per_mol": {"ωB97M-V": -36.1, "PBE0-D3(BJ)": -30.9, "r²SCAN-D4": -43.8, "LC-ωPBE-D3(BJ)": -28.0, "ωB97M-V in C-PCM": -50.4}, "energy_without_thermal_terms_by_ωB97M-V_kJ_per_mol": -121.4, "centre": "Zn6", "centre's_charge": 1.55, "centre's_neighbours": [{"atoms": "Zn6–O5", "group": "OH(Zn), which leaves", "length_ang": 2.064, "bond_order": 0.15, "charge": -1.09, "hydrogen_bonds_accepted": 1}, {"atoms": "Zn6–O7", "group": "OH₂", "length_ang": 2.166, "bond_order": 0.11, "charge": -0.86, "hydrogen_bonds_accepted": 0, "angle_from_the_leaving_atom": 97}, {"atoms": "Zn6–O8", "group": "OH₂", "length_ang": 2.157, "bond_order": 0.11, "charge": -0.84, "hydrogen_bonds_accepted": 0, "angle_from_the_leaving_atom": 88}, {"atoms": "Zn6–O9", "group": "OH₂", "length_ang": 2.136, "bond_order": 0.11, "charge": -0.86, "hydrogen_bonds_accepted": 0, "angle_from_the_leaving_atom": 93}, {"atoms": "Zn6–O13", "group": "OH₂", "length_ang": 2.196, "bond_order": 0.09, "charge": -0.8, "hydrogen_bonds_accepted": 0, "angle_from_the_leaving_atom": 177}, {"atoms": "Zn6–O15", "group": "OH₂", "length_ang": 2.145, "bond_order": 0.11, "charge": -0.84, "hydrogen_bonds_accepted": 0, "angle_from_the_leaving_atom": 95}]}, {"point": "saddle 1", "what": "Between the two ends of its descents, Zn6–F10 forms.", "unstable_mode_per_cm": "96i", "that_mode_mostly_changes": ["Zn6–F10"], "free_energy_at_25_C_kJ_per_mol": {"ωB97M-V": -21.9, "PBE0-D3(BJ)": -17.9, "r²SCAN-D4": -31.9, "LC-ωPBE-D3(BJ)": -14.4, "ωB97M-V in C-PCM": -29.5}, "energy_without_thermal_terms_by_ωB97M-V_kJ_per_mol": -111.0, "centre": "Zn6", "centre's_charge": 1.55, "centre's_neighbours": [{"atoms": "Zn6–O5", "group": "OH(Zn), which leaves", "length_ang": 1.981, "bond_order": 0.19, "charge": -1.16, "hydrogen_bonds_accepted": 0}, {"atoms": "Zn6–O4", "group": "OH₂", "length_ang": 2.098, "bond_order": 0.12, "charge": -0.85, "hydrogen_bonds_accepted": 0, "angle_from_the_leaving_atom": 106}, {"atoms": "Zn6–O7", "group": "OH₂", "length_ang": 2.165, "bond_order": 0.11, "charge": -0.83, "hydrogen_bonds_accepted": 0, "angle_from_the_leaving_atom": 89}, {"atoms": "Zn6–F10", "group": "F", "length_ang": 2.549, "bond_order": 0.04, "charge": -0.7, "hydrogen_bonds_accepted": 3, "angle_from_the_leaving_atom": 90}, {"atoms": "Zn6–O14", "group": "OH₂", "length_ang": 2.149, "bond_order": 0.11, "charge": -0.82, "hydrogen_bonds_accepted": 0, "angle_from_the_leaving_atom": 155}, {"atoms": "Zn6–O15", "group": "OH₂", "length_ang": 2.13, "bond_order": 0.12, "charge": -0.87, "hydrogen_bonds_accepted": 0, "angle_from_the_leaving_atom": 94}]}, {"point": "intermediate 1", "what": "an intermediate with the bond whole, and a new group other than water on the metal", "molecules": "Zn₂H₉O₆F + F⁻ + NH₄⁺ + 4 H₂O", "free_energy_at_25_C_kJ_per_mol": {"ωB97M-V": -40.9, "PBE0-D3(BJ)": -49.0, "r²SCAN-D4": -50.3, "LC-ωPBE-D3(BJ)": -40.9, "ωB97M-V in C-PCM": -50.4}, "energy_without_thermal_terms_by_ωB97M-V_kJ_per_mol": -124.0, "centre": "Zn6", "centre's_charge": 1.55, "centre's_neighbours": [{"atoms": "Zn6–O5", "group": "OH(Zn), which leaves", "length_ang": 1.961, "bond_order": 0.19, "charge": -1.19, "hydrogen_bonds_accepted": 0}, {"atoms": "Zn6–O7", "group": "OH", "length_ang": 1.928, "bond_order": 0.23, "charge": -1.1, "hydrogen_bonds_accepted": 1, "angle_from_the_leaving_atom": 116}, {"atoms": "Zn6–O9", "group": "OH₂", "length_ang": 2.073, "bond_order": 0.13, "charge": -0.87, "hydrogen_bonds_accepted": 0, "angle_from_the_leaving_atom": 107}, {"atoms": "Zn6–F10", "group": "F", "length_ang": 1.977, "bond_order": 0.14, "charge": -0.76, "hydrogen_bonds_accepted": 2, "angle_from_the_leaving_atom": 106}]}, {"point": "saddle 2", "what": "Between the two ends of its descents, Zn6–O5 breaks.", "unstable_mode_per_cm": "94i", "that_mode_mostly_changes": ["O5–Zn6"], "free_energy_at_25_C_kJ_per_mol": {"ωB97M-V": -11.2, "PBE0-D3(BJ)": -6.3, "r²SCAN-D4": -20.9, "LC-ωPBE-D3(BJ)": -1.3, "ωB97M-V in C-PCM": -22.2}, "energy_without_thermal_terms_by_ωB97M-V_kJ_per_mol": -91.2, "centre": "Zn6", "centre's_charge": 1.57, "centre's_neighbours": [{"atoms": "Zn6–O5", "group": "OH(Zn), which leaves", "length_ang": 2.743, "bond_order": 0.03, "charge": -1.1, "hydrogen_bonds_accepted": 1}, {"atoms": "Zn6–O7", "group": "OH₂", "length_ang": 2.102, "bond_order": 0.13, "charge": -0.88, "hydrogen_bonds_accepted": 0, "angle_from_the_leaving_atom": 62}, {"atoms": "Zn6–O8", "group": "OH₂", "length_ang": 2.17, "bond_order": 0.1, "charge": -0.8, "hydrogen_bonds_accepted": 0, "angle_from_the_leaving_atom": 89}, {"atoms": "Zn6–O9", "group": "OH₂", "length_ang": 2.095, "bond_order": 0.14, "charge": -0.86, "hydrogen_bonds_accepted": 0, "angle_from_the_leaving_atom": 85}, {"atoms": "Zn6–F10", "group": "F", "length_ang": 1.95, "bond_order": 0.16, "charge": -0.81, "hydrogen_bonds_accepted": 1, "angle_from_the_leaving_atom": 94}, {"atoms": "Zn6–O15", "group": "OH₂", "length_ang": 2.089, "bond_order": 0.12, "charge": -0.84, "hydrogen_bonds_accepted": 0, "angle_from_the_leaving_atom": 160}]}, {"point": "the products' complex", "molecules": "ZnH₁₃NO₅²⁺ + ZnH₄O₃F⁻ + F⁻ + 2 H₂O", "free_energy_at_25_C_kJ_per_mol": {"ωB97M-V": -36.2, "PBE0-D3(BJ)": -26.6, "r²SCAN-D4": -37.3, "LC-ωPBE-D3(BJ)": -24.4, "ωB97M-V in C-PCM": -45.0}, "energy_without_thermal_terms_by_ωB97M-V_kJ_per_mol": -111.0, "centre": "Zn6", "centre's_charge": 1.55, "centre's_neighbours": [{"atoms": "Zn6–O5", "group": "OH₂(Zn), which leaves", "length_ang": 3.501, "bond_order": 0, "charge": -0.85, "hydrogen_bonds_accepted": 0}, {"atoms": "Zn6–O7", "group": "OH₂", "length_ang": 2.086, "bond_order": 0.12, "charge": -0.87, "hydrogen_bonds_accepted": 0}, {"atoms": "Zn6–O8", "group": "OH", "length_ang": 1.941, "bond_order": 0.23, "charge": -1.12, "hydrogen_bonds_accepted": 1}, {"atoms": "Zn6–O9", "group": "OH", "length_ang": 1.945, "bond_order": 0.22, "charge": -1.07, "hydrogen_bonds_accepted": 2}, {"atoms": "Zn6–F10", "group": "F", "length_ang": 1.966, "bond_order": 0.14, "charge": -0.8, "hydrogen_bonds_accepted": 1}]}], "barrier": {"at_25_C_kJ_per_mol": {"ωB97M-V": 63.1, "PBE0-D3(BJ)": 69.0, "r²SCAN-D4": 53.2, "LC-ωPBE-D3(BJ)": 68.9, "ωB97M-V in C-PCM": 62.5}, "range_over_the_methods_kJ_per_mol": 15.8, "that_range_as_percent_of_ωB97M-V's_barrier": 25, "by_ωB97M-V_it_runs": "from intermediate 3, a side well that is reached more easily than that top, to saddle 2", "its_parts_by_ωB97M-V_kJ_per_mol": {"energy_in_a_vacuum": 57.2, "the_continuum": 2.0, "zero_point_energy": -1.2, "thermal_enthalpy": -3.2, "minus_T_times_entropy": 8.2}, "the_same_rise_by_the_structures'_B3LYP-D4_kJ_per_mol": 70.9}, "rates": [{"celsius": 25, "barrier_by_ωB97M-V_kJ_per_mol": 63.1, "log10_of_the_rate_per_second_with_1_mol_per_L_of_etchant_with_its_parts_together": {"ωB97M-V": 1.7, "PBE0-D3(BJ)": 0.7, "r²SCAN-D4": 3.5, "LC-ωPBE-D3(BJ)": 0.7, "ωB97M-V in C-PCM": 1.8}}, {"celsius": 80, "barrier_by_ωB97M-V_kJ_per_mol": 64.0, "log10_of_the_rate_per_second_with_1_mol_per_L_of_etchant_with_its_parts_together": {"ωB97M-V": 3.4, "PBE0-D3(BJ)": 2.5, "r²SCAN-D4": 4.9, "LC-ωPBE-D3(BJ)": 2.6, "ωB97M-V in C-PCM": 3.5}}], "another_path": {"mechanism": "binding first: the metal takes a new group, beside its waters or in place of one, and the bond breaks afterwards", "points": ["the reactants' complex", "saddle 1", "intermediate 1", {"point": "saddle 3", "what": "Between the two ends of its descents, Zn6–F10 forms.", "unstable_mode_per_cm": "86i", "that_mode_mostly_changes": ["Zn6–F10"], "free_energy_at_25_C_kJ_per_mol": {"ωB97M-V": -27.5, "PBE0-D3(BJ)": -20.7, "r²SCAN-D4": -35.5, "LC-ωPBE-D3(BJ)": -17.0, "ωB97M-V in C-PCM": -38.9}, "energy_without_thermal_terms_by_ωB97M-V_kJ_per_mol": -110.6, "centre": "Zn6", "centre's_charge": 1.56, "centre's_neighbours": [{"atoms": "Zn6–O5", "group": "OH(Zn), which leaves", "length_ang": 1.997, "bond_order": 0.19, "charge": -1.18, "hydrogen_bonds_accepted": 0}, {"atoms": "Zn6–O7", "group": "OH₂", "length_ang": 2.18, "bond_order": 0.11, "charge": -0.82, "hydrogen_bonds_accepted": 0, "angle_from_the_leaving_atom": 93}, {"atoms": "Zn6–F10", "group": "F", "length_ang": 2.465, "bond_order": 0.04, "charge": -0.71, "hydrogen_bonds_accepted": 3, "angle_from_the_leaving_atom": 90}, {"atoms": "Zn6–F11", "group": "F", "length_ang": 1.983, "bond_order": 0.13, "charge": -0.82, "hydrogen_bonds_accepted": 1, "angle_from_the_leaving_atom": 102}, {"atoms": "Zn6–O14", "group": "OH₂", "length_ang": 2.188, "bond_order": 0.1, "charge": -0.82, "hydrogen_bonds_accepted": 0, "angle_from_the_leaving_atom": 156}, {"atoms": "Zn6–O15", "group": "OH₂", "length_ang": 2.15, "bond_order": 0.11, "charge": -0.84, "hydrogen_bonds_accepted": 0, "angle_from_the_leaving_atom": 98}]}, {"point": "intermediate 2", "what": "an intermediate with the bond whole, and a new group other than water on the metal", "molecules": "Zn₂H₇O₅F₂⁻ + NH₄⁺ + 5 H₂O", "free_energy_at_25_C_kJ_per_mol": {"ωB97M-V": -42.1, "PBE0-D3(BJ)": -48.7, "r²SCAN-D4": -48.4, "LC-ωPBE-D3(BJ)": -41.3, "ωB97M-V in C-PCM": -58.4}, "energy_without_thermal_terms_by_ωB97M-V_kJ_per_mol": -117.0, "centre": "Zn6", "centre's_charge": 1.57, "centre's_neighbours": [{"atoms": "Zn6–O5", "group": "OH(Zn), which leaves", "length_ang": 1.989, "bond_order": 0.17, "charge": -1.17, "hydrogen_bonds_accepted": 0}, {"atoms": "Zn6–O7", "group": "OH", "length_ang": 1.961, "bond_order": 0.2, "charge": -1.03, "hydrogen_bonds_accepted": 2, "angle_from_the_leaving_atom": 101}, {"atoms": "Zn6–F10", "group": "F", "length_ang": 1.95, "bond_order": 0.15, "charge": -0.82, "hydrogen_bonds_accepted": 1, "angle_from_the_leaving_atom": 109}, {"atoms": "Zn6–F11", "group": "F", "length_ang": 1.944, "bond_order": 0.16, "charge": -0.81, "hydrogen_bonds_accepted": 1, "angle_from_the_leaving_atom": 110}]}, {"point": "saddle 4", "what": "Between the two ends of its descents, Zn6–O5 breaks.", "unstable_mode_per_cm": "99i", "that_mode_mostly_changes": ["O5–Zn6"], "free_energy_at_25_C_kJ_per_mol": {"ωB97M-V": -3.9, "PBE0-D3(BJ)": -3.9, "r²SCAN-D4": -10.0, "LC-ωPBE-D3(BJ)": 1.8, "ωB97M-V in C-PCM": -10.5}, "energy_without_thermal_terms_by_ωB97M-V_kJ_per_mol": -79.2, "centre": "Zn6", "centre's_charge": 1.57, "centre's_neighbours": [{"atoms": "Zn6–O5", "group": "OH(Zn), which leaves", "length_ang": 2.68, "bond_order": 0.04, "charge": -1.07, "hydrogen_bonds_accepted": 2}, {"atoms": "Zn6–O7", "group": "OH", "length_ang": 1.947, "bond_order": 0.22, "charge": -1.0, "hydrogen_bonds_accepted": 2, "angle_from_the_leaving_atom": 89}, {"atoms": "Zn6–F10", "group": "F", "length_ang": 1.942, "bond_order": 0.16, "charge": -0.79, "hydrogen_bonds_accepted": 2, "angle_from_the_leaving_atom": 73}, {"atoms": "Zn6–F11", "group": "F", "length_ang": 1.931, "bond_order": 0.16, "charge": -0.83, "hydrogen_bonds_accepted": 1, "angle_from_the_leaving_atom": 90}, {"atoms": "Zn6–O15", "group": "OH₂", "length_ang": 2.161, "bond_order": 0.1, "charge": -0.81, "hydrogen_bonds_accepted": 0, "angle_from_the_leaving_atom": 165}]}, "the products' complex"], "barrier_at_25_C_kJ_per_mol": {"ωB97M-V": 70.4, "PBE0-D3(BJ)": 71.3, "r²SCAN-D4": 64.1, "LC-ωPBE-D3(BJ)": 72.0, "ωB97M-V in C-PCM": 74.2}}, "other_minima": [{"point": "intermediate 3", "what": "an intermediate with the bond whole, and a new group other than water on the metal", "molecules": "Zn₂H₉NO₄F₂ + 6 H₂O", "free_energy_at_25_C_kJ_per_mol": {"ωB97M-V": -74.3, "PBE0-D3(BJ)": -75.3, "r²SCAN-D4": -74.1, "LC-ωPBE-D3(BJ)": -70.2, "ωB97M-V in C-PCM": -84.7}, "energy_without_thermal_terms_by_ωB97M-V_kJ_per_mol": -150.4, "centre": "Zn6", "centre's_charge": 1.56, "centre's_neighbours": [{"atoms": "Zn6–O5", "group": "OH(Zn), which leaves", "length_ang": 1.969, "bond_order": 0.18, "charge": -1.16, "hydrogen_bonds_accepted": 0}, {"atoms": "Zn6–F10", "group": "F", "length_ang": 1.932, "bond_order": 0.15, "charge": -0.81, "hydrogen_bonds_accepted": 1, "angle_from_the_leaving_atom": 107}, {"atoms": "Zn6–F11", "group": "F", "length_ang": 1.974, "bond_order": 0.13, "charge": -0.77, "hydrogen_bonds_accepted": 2, "angle_from_the_leaving_atom": 105}, {"atoms": "Zn6–N12", "group": "NH₃", "length_ang": 2.03, "bond_order": 0.21, "charge": -0.91, "hydrogen_bonds_accepted": 0, "angle_from_the_leaving_atom": 117}]}], "ways_into_side_wells": [{"from": "intermediate 2", "to": "intermediate 3", "point": "saddle 5", "what": "Between the two ends of its descents, Zn6–N12 forms and Zn6–O7 breaks.", "unstable_mode_per_cm": "168i", "that_mode_mostly_changes": ["Zn6–N12"], "free_energy_at_25_C_kJ_per_mol": {"ωB97M-V": -17.0, "PBE0-D3(BJ)": 7.9, "r²SCAN-D4": -15.8, "LC-ωPBE-D3(BJ)": 6.7, "ωB97M-V in C-PCM": -23.4}, "energy_without_thermal_terms_by_ωB97M-V_kJ_per_mol": -86.7, "centre": "Zn6", "centre's_charge": 1.56, "centre's_neighbours": [{"atoms": "Zn6–O5", "group": "OH(Zn), which leaves", "length_ang": 2.024, "bond_order": 0.17, "charge": -1.07, "hydrogen_bonds_accepted": 1}, {"atoms": "Zn6–O7", "group": "OH₂", "length_ang": 2.191, "bond_order": 0.1, "charge": -0.81, "hydrogen_bonds_accepted": 0, "angle_from_the_leaving_atom": 156}, {"atoms": "Zn6–F10", "group": "F", "length_ang": 2.016, "bond_order": 0.13, "charge": -0.81, "hydrogen_bonds_accepted": 1, "angle_from_the_leaving_atom": 92}, {"atoms": "Zn6–F11", "group": "F", "length_ang": 2.009, "bond_order": 0.13, "charge": -0.8, "hydrogen_bonds_accepted": 1, "angle_from_the_leaving_atom": 109}, {"atoms": "Zn6–N12", "group": "NH₃", "length_ang": 2.672, "bond_order": 0.05, "charge": -0.88, "hydrogen_bonds_accepted": 1, "angle_from_the_leaving_atom": 85}, {"atoms": "Zn6–O15", "group": "OH₂", "length_ang": 2.147, "bond_order": 0.11, "charge": -0.87, "hydrogen_bonds_accepted": 0, "angle_from_the_leaving_atom": 88}]}], "net_reaction": {"about": "That bond's reaction with the neutral reagent, between separate molecules in the continuum with no explicit water, each at 1 mol/L but for water, which is pure. The form of [OH][Zn](<-[OH2])(<-[OH2])[O][Zn]([OH])(<-[OH2])<-[OH2] that is used has OH(Zn) and OH(Zn)(Zn) in place of the named form's O(Zn)(Zn) and OH₂(Zn), since none was found that is clearly lower by ωB97M-V. Against eight measured equilibria, ωB97M-V's net reactions are 28 kJ/mol (109%) too favourable for the four in which HF replaces a borate's OH, and 6 (47%) off on average for the rest. Against the NBS tables (Wagman et al., J. Phys. Chem. Ref. Data 11, Suppl. 2, 1982), ωB97M-V in SMD hydrates a lone HF 14 kJ/mol (43%) too weakly, and a water 4 kJ/mol (16%) too strongly, which by itself makes the side with HF too high.", "smiles": "F + [OH][Zn](<-[OH2])(<-[OH2])[O][Zn]([OH])(<-[OH2])<-[OH2] >> [OH][Zn](<-[OH2])(<-[OH2])[F] + [OH][Zn]([OH])(<-[OH2])<-[OH2]", "free_energy_at_25_C_kJ_per_mol": {"ωB97M-V": -2.6, "PBE0-D3(BJ)": 7.8, "r²SCAN-D4": 8.8, "LC-ωPBE-D3(BJ)": 1.1, "CCSD(T)": -6.8, "ωB97M-V in C-PCM": 21.1}, "energy_without_thermal_terms_by_ωB97M-V_kJ_per_mol": 31.6}, "other_saddles_or_held_points": {"about": "These are the structures' own B3LYP-D4 energies, with no thermal terms, above the reactants' complex. None is on the paths above.", "list": [{"between": ["intermediate 1", "an intermediate with the bond whole, and a new group other than water on the metal"], "is_a_saddle": true, "energy_kJ_per_mol": 7.3, "changing_bonds_ang": ["O–H 1.25", "O–H 1.17"]}, {"between": ["the products' complex", "an intermediate with the bond whole, and a new group other than water on the metal"], "is_a_saddle": false, "energy_kJ_per_mol": 47.0, "changing_bonds_ang": ["O–Zn 3.48"]}]}, "starts_in_the_search": 9446, "series": ["Zn(OH)(H₂O)₂ bound to a metal through O, in which what changes is the group that leaves", "Zn(OH)(H₂O)₂–OZn(OH)(H₂O)₂ with each etchant"], "structures_ang": {"the separate cluster": ["O -0.605 -3.624 -0.699", "Zn -0.295 -1.828 -0.171", "O -1.988 -0.972 0.653", "O 0.930 -1.546 1.468", "O 0.403 -0.329 -1.268", "Zn 0.330 1.320 -0.140", "O -1.556 1.515 0.321", "O 0.944 2.981 -1.228", "O 1.636 0.887 1.240", "H 0.027 -3.891 -1.382", "H -2.810 -1.234 0.212", "H -1.909 0.059 0.555", "H 1.707 -2.126 1.479", "H 1.834 2.918 -1.614", "H -1.686 2.044 1.121", "H -0.098 -0.233 -2.091", "H 0.359 3.230 -1.963", "H 1.492 1.397 2.049", "H 1.285 -0.569 1.457"], "the reactants' complex": ["O -3.363 -0.136 1.221", "Zn -1.437 -0.253 1.375", "O -0.981 -1.820 2.679", "O -0.470 1.343 1.961", "O -0.346 -0.741 -0.227", "Zn 1.621 -0.112 -0.246", "O 1.848 0.056 1.901", "O 2.194 -2.187 -0.108", "O 1.064 1.948 -0.140", "F 0.409 2.230 -2.650", "F 1.417 -2.513 2.312", "N -1.694 0.650 -2.195", "O 3.742 0.448 -0.339", "O -3.795 1.719 -0.586", "O 1.738 0.066 -2.381", "H -3.739 -0.982 0.939", "H -0.036 -2.164 2.533", "H -1.571 -2.584 2.590", "H -0.906 1.868 2.645", "H 1.030 0.569 2.156", "H 1.712 -0.867 2.231", "H 3.154 -2.319 -0.152", "H 1.925 -2.439 0.828", "H 0.681 2.202 -1.020", "H 0.356 1.956 0.557", "H -0.377 -1.695 -0.388", "H -0.981 1.363 -2.490", "H -2.006 0.106 -3.003", "H -2.513 1.102 -1.737", "H -1.219 0.023 -1.493", "H 4.239 -0.004 -1.040", "H 4.217 0.241 0.482", "H -4.714 1.667 -0.887", "H -3.696 0.993 0.112", "H 1.259 -0.647 -2.831", "H 1.238 0.913 -2.605"], "saddle 1": ["O 0.509 -2.669 0.384", "Zn 0.860 -1.497 -1.133", "O 2.711 -0.635 -0.644", "O -2.277 0.908 1.788", "O -0.478 -0.078 -0.740", "Zn -0.369 0.996 0.921", "O -0.901 2.761 -0.215", "O 0.903 0.738 -3.804", "O 1.094 -1.802 -3.026", "F 2.072 1.546 0.429", "F -2.050 -1.193 3.153", "N -2.119 -2.816 1.023", "O 1.242 2.671 -1.823", "O 0.602 2.263 2.360", "O 0.304 -0.642 2.104", "H 1.137 -3.394 0.505", "H 2.519 0.253 -0.196", "H 3.246 -0.430 -1.426", "H 1.422 2.220 1.801", "H -2.508 1.679 2.328", "H -0.182 2.847 -0.904", "H 0.943 -0.235 -3.550", "H 0.028 0.857 -4.202", "H 0.381 -2.346 -3.390", "H -2.295 0.103 2.405", "H -0.571 0.498 -1.511", "H -1.097 -2.867 0.727", "H -2.183 -2.219 1.892", "H -2.483 -3.754 1.211", "H -2.674 -2.390 0.275", "H 1.130 1.957 -2.495", "H 1.669 2.240 -1.042", "H -0.877 3.586 0.294", "H 0.308 3.187 2.329", "H 0.477 -1.445 1.529", "H -0.488 -0.898 2.645"], "intermediate 1": ["O 1.968 0.264 0.570", "Zn 0.737 1.501 -0.289", "O 1.285 2.156 -2.131", "O 0.538 3.153 0.872", "O -0.978 0.596 -0.543", "Zn -0.883 -1.328 -0.909", "O -2.168 -2.426 0.018", "O 0.093 0.723 -3.978", "O 1.046 -1.925 -0.438", "F -0.775 -1.502 -2.876", "F -0.528 2.407 2.976", "N 0.610 -0.052 2.959", "O -2.484 1.050 1.780", "O 1.669 -2.578 -3.061", "O -1.791 -1.574 2.457", "H 2.901 0.519 0.540", "H 0.844 1.614 -2.861", "H 2.239 2.131 -2.305", "H -0.004 3.853 0.476", "H 0.085 2.897 1.764", "H -1.969 -3.366 -0.105", "H -0.282 -0.103 -3.573", "H -0.667 1.197 -4.347", "H 1.536 -1.121 -0.059", "H 1.494 -2.167 -1.282", "H -1.815 1.597 2.264", "H -0.174 -0.717 2.810", "H 1.226 -0.017 2.106", "H 1.153 -0.333 3.779", "H 0.207 0.907 3.099", "H -1.559 0.773 0.231", "H -2.341 0.136 2.114", "H 0.764 -2.200 -3.168", "H 2.255 -1.966 -3.533", "H -1.955 -1.990 1.547", "H -2.278 -2.110 3.098"], "saddle 2": ["O 3.792 -0.062 1.269", "Zn 1.993 0.304 0.620", "O 2.299 -0.412 -1.334", "O 1.264 2.095 0.239", "O 0.468 -0.612 1.444", "Zn -1.943 -0.069 0.254", "O -0.899 -1.793 -0.340", "O -2.916 -1.377 1.687", "O -0.830 1.148 -1.039", "F -2.378 1.372 1.495", "F 0.074 -0.829 -2.599", "N -0.278 2.774 2.314", "O 4.259 -2.110 -0.345", "O -2.412 -0.859 -3.432", "O -3.523 -0.177 -1.107", "H 3.789 -0.270 2.214", "H 1.490 -0.662 -1.858", "H 2.903 -1.185 -1.272", "H -4.180 -0.852 -0.877", "H 1.866 2.686 -0.234", "H -0.191 -1.554 0.346", "H -2.491 -2.244 1.789", "H -2.933 -0.990 2.577", "H -0.447 0.540 -1.718", "H 0.693 -1.067 2.267", "H -0.499 -1.586 -1.221", "H -1.161 2.256 2.062", "H 0.103 2.402 3.189", "H -0.473 3.771 2.437", "H 0.419 2.620 1.518", "H 4.187 -1.367 0.333", "H 5.134 -2.009 -0.747", "H -1.444 -0.845 -3.205", "H -2.526 -0.189 -4.123", "H -0.036 1.584 -0.594", "H -3.171 -0.431 -2.010"], "the products' complex": ["O 1.339 -0.271 -0.481", "Zn 0.467 1.705 -0.408", "O 0.227 1.380 -2.533", "O -0.278 3.760 -0.699", "O -1.604 1.169 -0.255", "Zn -1.163 -1.840 1.479", "O -1.658 -2.099 -0.532", "O -1.864 -3.513 2.171", "O -1.746 -0.057 1.990", "F 0.799 -1.739 1.534", "F -0.148 -1.161 -2.387", "N 0.626 1.791 1.676", "O 2.379 2.638 -0.835", "O -1.971 -4.810 -0.121", "O 3.890 0.408 -1.100", "H 0.856 -0.741 -1.217", "H -0.523 1.876 -2.895", "H 3.033 -0.017 -0.846", "H -1.133 3.913 -0.266", "H 0.308 4.453 -0.355", "H -1.778 -3.069 -0.660", "H -1.291 -3.880 2.859", "H -1.855 0.535 -0.943", "H 1.177 -0.827 0.338", "H -2.612 -0.063 2.423", "H 2.679 3.221 -0.121", "H 1.518 1.428 2.020", "H 0.519 2.732 2.060", "H -0.120 1.206 2.077", "H -0.009 0.410 -2.624", "H -1.757 0.685 0.635", "H 3.074 1.934 -0.917", "H -2.864 -5.165 -0.242", "H -1.955 -4.434 0.816", "H -1.064 -1.758 -1.267", "H 4.502 0.204 -0.375"], "saddle 3": ["O 0.357 -2.766 0.769", "Zn 0.609 -1.565 -0.768", "O 2.368 -0.445 -0.463", "O 0.899 -0.111 -4.114", "O -0.688 -0.154 -0.316", "Zn -0.586 0.679 1.497", "O -1.496 2.544 0.828", "O -0.478 1.617 -2.575", "O 0.854 -2.216 -2.570", "F 1.658 1.540 0.952", "F -2.234 -0.010 2.358", "N -2.247 -2.548 1.546", "O 0.608 3.313 -0.681", "O 0.257 1.958 3.060", "O 0.618 -0.824 2.455", "H 0.883 -3.578 0.772", "H 3.076 -0.927 -0.008", "H 2.142 0.346 0.123", "H 1.049 2.074 2.482", "H 1.833 0.126 -4.217", "H -2.247 2.359 0.243", "H 0.038 1.024 -3.186", "H -1.237 1.932 -3.088", "H 0.146 -2.823 -2.828", "H 0.896 -0.949 -3.541", "H -0.715 0.512 -1.028", "H -1.253 -2.748 1.233", "H -2.304 -1.553 1.900", "H -2.519 -3.199 2.289", "H -2.889 -2.668 0.756", "H 1.115 2.676 -0.113", "H 0.318 2.772 -1.450", "H -0.810 2.972 0.245", "H -0.174 2.826 3.087", "H 1.539 -0.524 2.468", "H 0.613 -1.660 1.882"], "intermediate 2": ["O -0.463 -2.564 -1.020", "Zn 0.020 -0.696 -1.135", "O 1.355 -0.299 0.339", "O 0.957 -0.115 -2.850", "O -1.398 0.634 -0.849", "Zn -1.645 1.276 1.017", "O 0.209 1.663 1.525", "O 1.607 -2.510 1.916", "O 0.819 3.517 -0.315", "F -2.465 -0.138 2.080", "F -2.829 2.817 1.040", "N -1.309 -2.515 1.609", "O 1.605 2.415 -2.625", "O -1.763 4.546 -0.611", "O 1.532 -4.111 -0.261", "H -1.037 -2.853 -1.743", "H 0.984 0.469 0.903", "H 1.487 -1.065 0.953", "H 1.318 2.804 -1.749", "H 1.249 0.850 -2.782", "H 0.348 1.836 2.466", "H 2.389 -2.613 2.478", "H 1.688 -3.192 1.198", "H -0.060 3.939 -0.458", "H 0.652 2.852 0.409", "H -2.230 0.374 -1.269", "H -1.134 -2.612 0.572", "H -1.787 -1.599 1.813", "H -0.387 -2.539 2.071", "H -1.882 -3.293 1.948", "H 1.751 -0.628 -3.067", "H 2.561 2.567 -2.671", "H -2.216 3.937 0.032", "H -1.869 5.434 -0.238", "H 0.753 -3.586 -0.621", "H 1.190 -5.004 -0.103"], "saddle 4": ["O 0.353 -1.741 2.882", "Zn -0.135 -0.518 1.480", "O -2.105 -0.662 0.928", "O -0.164 1.430 2.196", "O 0.912 -0.405 -0.153", "Zn -0.711 -0.125 -2.267", "O -1.939 0.882 -1.142", "O 2.827 -1.229 3.582", "O -0.841 2.900 0.103", "F -0.365 -2.026 -2.067", "F 0.655 0.865 -3.206", "N 1.666 2.050 -1.027", "O -2.104 -3.044 -0.388", "O 3.455 -0.401 0.972", "O -1.930 -0.437 -4.024", "H -0.272 -1.691 3.620", "H -2.164 -0.041 0.126", "H -2.209 -1.568 0.537", "H -0.406 2.071 1.463", "H 0.695 1.723 2.538", "H -2.760 1.077 -1.616", "H 1.866 -1.456 3.368", "H 3.244 -2.073 3.809", "H -1.465 3.629 0.225", "H -1.330 2.182 -0.418", "H 0.900 -1.244 -0.640", "H 0.959 2.693 -0.635", "H 3.298 -0.697 1.897", "H 1.455 1.882 -2.032", "H 1.528 1.105 -0.580", "H -1.671 -3.747 0.119", "H -1.420 -2.732 -1.039", "H 2.613 2.410 -0.889", "H 2.560 -0.431 0.555", "H -2.699 -1.012 -3.877", "H -2.294 0.380 -4.403"], "intermediate 3": ["O 1.125 0.502 -0.194", "Zn -0.218 -0.989 0.242", "O 0.899 -2.119 1.505", "O -0.678 -1.870 -1.412", "O -1.593 -0.123 1.344", "Zn -1.265 1.690 2.037", "O 1.573 -0.512 3.526", "O -1.081 0.145 -3.039", "O 1.772 -2.341 -2.388", "F -0.083 1.499 3.554", "F -0.199 2.580 0.634", "N -2.889 2.842 2.432", "O 1.598 0.476 -2.859", "O -1.884 2.380 -1.517", "O 3.011 -2.772 -0.012", "H -1.032 -0.685 -2.468", "H 1.184 -1.561 2.284", "H 1.727 -2.403 1.028", "H -1.344 -2.563 -1.303", "H 1.963 -1.426 -2.671", "H 0.934 0.253 3.561", "H -2.467 -0.195 0.933", "H -1.567 -0.099 -3.841", "H 0.640 0.451 -3.113", "H 0.831 -2.277 -2.063", "H 0.718 1.374 0.059", "H -2.623 3.783 2.736", "H -3.482 2.953 1.605", "H 1.522 -0.930 4.398", "H -3.477 2.445 3.171", "H 1.357 0.560 -1.157", "H 1.985 1.237 -3.316", "H -1.600 1.593 -2.030", "H -1.251 2.449 -0.771", "H 3.283 -3.701 0.018", "H 2.610 -2.644 -0.914"], "saddle 5": ["O 2.148 0.864 -1.009", "Zn 1.138 -0.871 -1.008", "O 2.073 -1.579 0.826", "O 0.455 -0.590 -3.110", "O -0.561 0.016 -0.245", "Zn -0.388 0.867 1.583", "O -0.795 2.340 3.153", "O 0.012 -2.761 -0.986", "O -1.071 1.544 -2.331", "F -1.749 -0.394 2.369", "F 1.185 0.050 2.529", "N -2.408 2.419 0.777", "O -1.317 -2.744 1.372", "O 2.719 -2.095 -2.010", "O 0.927 2.311 0.691", "H -0.128 -1.311 -3.397", "H 1.750 -0.965 1.562", "H 1.748 -2.461 1.062", "H -0.128 0.207 -3.046", "H -0.505 2.329 -2.279", "H -1.540 2.686 2.621", "H -0.491 -2.805 -0.128", "H 0.595 -3.535 -0.990", "H -1.291 -0.617 -0.203", "H -0.914 1.049 -1.469", "H 3.072 0.737 -0.755", "H -2.964 3.232 1.058", "H -2.033 2.638 -0.148", "H -1.204 1.926 3.930", "H -3.073 1.654 0.645", "H -1.506 -1.840 1.762", "H -2.166 -3.209 1.373", "H 2.968 -1.723 -2.871", "H 3.541 -2.108 -1.495", "H 1.461 1.760 -0.015", "H 0.439 2.978 0.185"]}, "run_times": ["search by a learned potential (OrbMol-v2) plus a model of solvation (36 atoms): 1,052 s on 32 vCPUs (AMD EPYC).", "convergence of saddles, with the descents to their ends, by B3LYP-D4 in C-PCM water, in PySCF, 13 runs (36 atoms): 756 to 1,552 s each on 16 vCPUs (AMD EPYC, Intel Xeon).", "relaxation of the lowest candidates by B3LYP-D4 in C-PCM water, in PySCF, 9 runs (36 atoms): 161 to 975 s each on 16 vCPUs (AMD EPYC, Intel Xeon).", "search by a learned potential (OrbMol-v2) plus a model of solvation, 8 runs (11 to 36 atoms): 84 to 2,312 s each on 16 vCPUs (AMD EPYC, Intel Xeon).", "vibrations by B3LYP-D4 in C-PCM water, in PySCF, 14 runs (36 atoms): 1,423 to 3,695 s each on 32 vCPUs (AMD EPYC, Intel Xeon).", "def2-TZVPD single points in PySCF, in four functionals in SMD water, and in ωB97M-V also in C-PCM and a vacuum, 21 runs (36 atoms): 1,210 to 2,154 s each on 8 vCPUs (AMD EPYC, Intel Xeon).", "relaxation of the lowest candidates by B3LYP-D4 in C-PCM water, in PySCF (19 atoms): 254 s on 8 vCPUs (AMD EPYC).", "vibrations by B3LYP-D4 in C-PCM water, in PySCF, 3 runs (17 to 19 atoms): 160 to 961 s each on 16 vCPUs (AMD EPYC).", "relaxation of the lowest candidates by B3LYP-D4 in C-PCM water, in PySCF, 6 runs (2 to 17 atoms): 12 to 290 s each on 4 vCPUs (AMD EPYC).", "def2-TZVPD single points in PySCF, in four functionals in SMD water, and in ωB97M-V also in C-PCM and a vacuum, 6 runs (2 to 19 atoms): 11 to 429 s each on 4 vCPUs (AMD EPYC).", "search by a learned potential (OrbMol-v2) plus a model of solvation, 2 runs (2 to 10 atoms): 11 to 288 s each on 4 vCPUs (AMD EPYC).", "vibrations by B3LYP-D4 in C-PCM water, in PySCF, 3 runs (2 to 11 atoms): 7 to 200 s each on 4 vCPUs (AMD EPYC)."]}